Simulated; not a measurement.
{"formula": "Ba4Mn2PtO10", "space_group": "Cmce", "property": "refractive index and optical absorption", "method": {"name": "r²SCAN+U by independent particles, moved to HSE06's gap, without excitons, local fields, phonons or spin–orbit coupling", "program": "dft", "known_error": "We have no test on magnets, and in our tests on 54 other crystals with direct gaps over 1.2 eV, it missed the refractive index measured below the gap by 3% on average."}, "notes": ["In a magnet one shift for all transitions is crude, and those within an ion's own shell, which colour many such crystals, are missing. If p, d or f levels of Pt form a band edge, spin–orbit coupling mixes them, which can brighten a weak or forbidden transition, though not one that parity forbids.", "Spin–orbit coupling, which is left out, narrows the band gap by an estimated 0.14 eV, and may move the onsets by as much.", "The onsets share the error of HSE06's gap. In our tests on 44 magnetic insulators of 3d metals, HSE06 missed the measured gap, mostly an edge of absorption, by 0.7 eV on average, and was usually too wide.", "The remaining notes are on the crystal's structure and ground state.", "In our tests on oxides, the gap in r²SCAN with a U missed measured ones by 0.5 eV on average, and was about as often too wide as too narrow.", "With spin–orbit coupling a gap in r²SCAN+U is usually too narrow, so it needn't be nearer the real one than the gap without.", "r²SCAN+U can choose the wrong magnetic order, or give one to a crystal that really has none."], "caution": "The crystal's structure or ground state is in some doubt; see the notes after the results.", "structure": {"cell": {"a": 5.689, "b": 13.194, "c": 13.088}, "sites": [["Ba", "8f", 0, 0.0326, 0.3575], ["Ba", "8f", 0, 0.239, 0.1141], ["Mn", "8f", 0, 0.1313, 0.844], ["Pt", "4a", 0, 0, 0], ["O", "8e", 0.25, 0.3782, 0.25], ["O", "8f", 0, 0.0301, 0.1516], ["O", "8f", 0, 0.2322, 0.3468], ["O", "16g", 0.2216, 0.1111, 0.9567]], "relaxed_in": "r²SCAN+U (U = 1.7 eV on Mn)", "starting_structure": "a guess, made by putting other elements into another crystal's structure, and relaxing or resizing it with learned potentials"}, "values": {"refractive_index_at_long_wavelengths": 2.2, "electronic_permittivity": 4.85, "refractive_index_at_589_nm": 2.29, "refractive_index_at_589_nm_by_polarisation": {"along a": 2.24, "along b": 2.32, "along c": 2.32}, "birefringence_at_long_wavelengths": 0.077, "birefringence_at_589_nm": 0.076, "abbe_number": 16, "onset_of_direct_absorption_at_1_per_μm_eV": 3.34, "onset_above_band_gap_eV": 0.09, "onset_of_direct_absorption_at_10_per_μm_eV": 3.43, "direct_absorption_at_589_nm_per_μm": 0, "efficiency_of_an_ideal_solar_cell_0.5_μm_thick_by_direct_absorption_percent": 2.1}, "ground_state": {"method": "r²SCAN+U", "program": "dft", "energy_above_hull_meV_per_atom": 0, "magnetic_order": "antiferromagnetic"}, "notes_on_the_results": {"notes": ["Every transition is moved up by 1.23 eV, which makes the least direct gap 3.25 eV, as in HSE06. That is also its band gap.", "The transition across r²SCAN+U's least direct gap, at Γ, is forbidden or nearly so: its Kane energy 2|p|²/m is under 0.01 eV. The first transition at that point whose mean Kane energy is 1 eV or more lies 1.42 eV higher.", "The polarisations' onsets lie close together: their spread, from where one reaches 1 per μm to where all do, is 0.05 eV.", "Up to 10 eV, the mean ε₂, smoothed by 0.1 eV, has peaks of 2.4 at 3.8 eV, 5.7 at 6.1 eV, 6.0 at 6.9 eV and 4.5 at 7.8 eV.", "The remaining notes are on the crystal's structure and ground state.", "The ground state's band edges weren't searched for again with spin–orbit coupling, so its gap with that may be too wide."]}, "run_times": {"this_property": ["HSE06 single point with band energies (34 atoms, 24 k-points, bands at 3 k-points, spin-polarised): 89 s on 32 vCPUs (AMD EPYC).", "r²SCAN+U single point with independent-particle optics (34 atoms, 80 k-points, 40-point k-mesh for the optics, 322 bands, k·p interpolation between the k-points, spin-polarised): 3.7 min on 16 vCPUs (AMD EPYC).", "r²SCAN+U single point with independent-particle optics (34 atoms, 80 k-points, 1 k-point for the optics, 119 empty bands, spin-polarised): 2.0 min on 16 vCPUs (AMD EPYC).", "Together these used 2.3 vCPU-hours."]}}